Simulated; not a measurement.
{"formula": "NbW2MoS8", "space_group": "Pmm2", "property": "electric field gradients and quadrupole couplings", "method": {"name": "r²SCAN+rVV10", "program": "dft", "known_error": "In our tests on 74 crystals, 83 quadrupole couplings of various elements lay typically 10% from the measured ones, and within 25% four times in five, though small ones can be far off."}, "notes": ["The gradients are for atoms at rest. Vzz is the tensor's principal value of largest size. A coupling is the size of eQVzz/h, for the isotope's tabulated quadrupole moment Q (Stone, IAEA, INDC(NDS)-0833, 2021). A site's number counts its element's sites in the structure's order.", "Spin–orbit coupling is left out, which can move the gradients at and beside W. In our tests it moved some heavy elements' by next to nothing, and Bi's in Bi₂Se₃ by over half.", "We haven't compared a gradient at W1 and W2 with measurement, so the known error doesn't cover it."], "values": {"sites": {"Nb": {"Vzz_1e21_V_per_m2": -6.03, "asymmetry": 0.03, "Vzz_axis": "along b", "isotope": "93Nb", "quadrupole_coupling_size_MHz": 46.7, "highest_NQR_line_MHz": 7.78}, "W1": {"Vzz_1e21_V_per_m2": -16.2, "asymmetry": 0.11}, "W2": {"Vzz_1e21_V_per_m2": -19.9, "asymmetry": 0.07}, "Mo": {"Vzz_1e21_V_per_m2": -7.45, "asymmetry": 0.09, "isotope": "95Mo", "quadrupole_coupling_size_MHz": 3.97, "highest_NQR_line_MHz": 1.19}, "S1": {"Vzz_1e21_V_per_m2": -5.1, "asymmetry": 0.55, "isotope": "33S", "quadrupole_coupling_size_MHz": 8.56, "highest_NQR_line_MHz": 4.5}, "S2": {"Vzz_1e21_V_per_m2": -5.3, "asymmetry": 0.14, "isotope": "33S", "quadrupole_coupling_size_MHz": 8.89, "highest_NQR_line_MHz": 4.46}, "S3": {"Vzz_1e21_V_per_m2": 3.55, "asymmetry": 0.72, "isotope": "33S", "quadrupole_coupling_size_MHz": 5.96, "highest_NQR_line_MHz": 3.23}, "S4": {"Vzz_1e21_V_per_m2": -5.14, "asymmetry": 0.16, "isotope": "33S", "quadrupole_coupling_size_MHz": 8.62, "highest_NQR_line_MHz": 4.33}}}, "structure": {"cell": {"a": 3.216, "b": 12.308, "c": 5.577}, "sites": [["Nb", "1a", 0, 0, 0], ["W", "1c", 0.5, 0, 0.4903], ["W", "1d", 0.5, 0.5, 0.1624], ["Mo", "1b", 0, 0.5, 0.6599], ["S", "2g", 0, 0.1253, 0.6564], ["S", "2g", 0, 0.3749, 0.9952], ["S", "2h", 0.5, 0.1286, 0.1663], ["S", "2h", 0.5, 0.3746, 0.4935]], "relaxed_in": "r²SCAN+rVV10", "starting_structure": "a calculated one, made by putting other elements into a structure from the Materials Project or the Crystallography Open Database and relaxing it with the learned potential PET-OMat"}, "ground_state": {"method": "r²SCAN+rVV10", "program": "dft", "energy_above_hull_meV_per_atom": 10, "magnetic_order": "none"}, "notes_on_the_results": {"notes": ["By Löwdin's projections, Nb's d orbitals hold 4.13 electrons, and dxy + dx²−y² − (dxz + dyz)/2 − dz² is +0.05, with z along the axis of Vzz. These counts move charge from anions to cations, so they compare only between sites with like neighbours, and to about 0.03 electron. A positive imbalance makes Vzz more positive, but uneven p orbitals, which aren't counted, often outweigh it.", "At W1, W2, Mo, S1, S2, S3 and S4, a coarser mesh of k-points may change the gradient by up to a quarter, or by 0.04 × 10²¹ V/m² where it is small.", "The remaining notes are on the crystal's structure and ground state.", "The ground state's Fermi level lies about 0.9 eV below a gap of about 0.3 eV, with 1 hole between them for every 12 atoms."]}, "run_times": {"this_property": ["r²SCAN+rVV10 single point with electric field gradients, 2 runs (12 atoms): 17 s (396 k-points) and 23 s (840 k-points) on 16 vCPUs (AMD EPYC).", "r²SCAN+rVV10 single point (12 atoms, 396 k-points): 20 s on 16 vCPUs (AMD EPYC).", "Together these used 16 vCPU-minutes."]}}